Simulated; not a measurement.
{"formula": "BaFePoO6", "space_group": "C2", "property": "magnetic ground state among collinear orders", "method": {"name": "r²SCAN+U (U = 2.5 eV on Fe)", "program": "dft", "known_error": "On oxides and halides with a U in our tests, it told rightly whether a magnet has a net moment or is an antiferromagnet in 158 of 184, missed measured ordered moments by 0.3 μB on average, and gave an order to 10 of 11 that really have none."}, "notes": ["The moments are spins alone, and a site's is that within a sphere whose radius is about 0.4 of its atom's shortest bond.", "A label such as O2 counts that element's sites, in the structure's order.", "The values with spin–orbit coupling rest on a further run, with no atom moved and the spins started along c. All the others leave it out.", "Nearly all the compounds of Po from which the hull is built are copies of like elements' compounds, so a missing competing phase is likelier than usual.", "In our tests on oxides, the gap in r²SCAN with a U missed measured ones by 0.5 eV on average, and was about as often too wide as too narrow."], "caution": "Some of these results are doubtful; see the notes after them.", "structure": {"cell": {"a": 5.447, "b": 8.987, "c": 5.795, "beta": 92.07}, "sites": [["Ba", "2a", 0, 0, 0], ["Fe", "2b", 0, 0.6759, 0.5], ["Po", "2b", 0, 0.3359, 0.5], ["O", "4c", 0.1133, 0.5205, 0.6909], ["O", "4c", 0.1832, 0.8135, 0.6839], ["O", "4c", 0.1971, 0.2026, 0.7128]], "relaxed_in": "r²SCAN+U (U = 2.5 eV on Fe)", "starting_structure": "a guess, made by putting other elements into another crystal's structure, with its cell estimated from like compounds, by learned potentials and a fit to DFT's volumes"}, "values": {"magnetic_order": "ferromagnetic", "kind_of_order_is_decided_in_this_method": false, "net_moment_μB_per_formula_unit": 4.0, "magnetisation_T": 0.33, "site_moments_μB": {"Fe": 3.35, "O2": 0.03, "O3": 0.11}, "with_spin_orbit": {"sizes_of_spin_moments_μB": {"Fe": 3.35}, "net_spin_moment_μB_per_formula_unit": 4.0}, "without_it_on_the_same_k_points": {"sizes_of_spin_moments_μB": {"Fe": 3.35}, "net_spin_moment_μB_per_formula_unit": 4.0}, "list_of_orders_from_another_structure_or_filling": [{"order": "parallel spins", "energy_meV_per_magnetic_atom": 0}, {"order": "spins opposed in none of the Fe–Fe pairs at 5.25 Å and all at 5.79 Å", "energy_meV_per_magnetic_atom": 0.3}, {"order": "spins opposed in all of the Fe–Fe pairs at 5.25 Å and none at 5.79 Å", "energy_meV_per_magnetic_atom": 2.4}, {"order": "spins opposed in all of the Fe–Fe pairs at 5.25 Å and all at 5.79 Å", "energy_meV_per_magnetic_atom": 2.5}]}, "ground_state": {"method": "r²SCAN+U", "program": "dft", "energy_above_hull_meV_per_atom": 58}, "notes_on_the_results": {"notes": ["By their coarse meshes of k-points, the list's energies can be several meV off.", "The runs in the list of orders had another structure, spin state or filling of the orbitals than the ground state, so their energies don't measure the coupling of its spins.", "The crystal's relaxation began in space group P312 with 9 atoms in the primitive cell, and didn't keep that symmetry.", "The magnetic order is undecided, since the lowest states are too close to rank with confidence. One of them has opposed spins and no net moment, and the values are for another.", "This is the lowest state found from 13 collinear starts. The list's distances and energies, per Fe, are from rougher runs with fewer k-points, on one structure close to the final one. With the two compared states relaxed and with the full k-points, the best other state lies 0.3 meV per Fe higher. In the rougher runs, an opposed order at +2.5 meV per Fe has a gap in r²SCAN+U that is 0.27 eV wider than parallel spins'. The list leaves out further states, from +3.3 up.", "The starting structure's symmetry leaves electrons in a partly filled degenerate level, so strains that split it were tried too, and led to this state.", "Parallel spins gain 134 meV per Fe on leaving the crystal's symmetry, under which the electrons share a degenerate level's orbitals equally. That comes from filling some of those orbitals rather than others, together with the distortion, and mostly from the filling if the atoms hardly move.", "The electrons with a U may settle in several states, and this is the lowest that a search found in this cell."]}}